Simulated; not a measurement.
{"formula": "GdRh3", "space_group": "P6_3/mmc", "property": "band gap", "method": {"name": "HSE06, without phonons or spin–orbit coupling", "program": "dft", "known_error": "In our tests HSE06 closed several narrow gaps, of up to 0.3 eV, and an optical one of 0.75 eV. A zero can also be false where the real crystal has a lower symmetry."}, "notes": ["The remaining notes are on the crystal's structure and ground state.", "r²SCAN can choose the wrong magnetic order in a metal."], "values": {"band_gap_eV": 0.0}, "structure": {"cell": {"a": 5.239, "c": 17.425}, "sites": [["Gd", "2c", "1/3", "2/3", 0.25], ["Gd", "4f", "1/3", "2/3", 0.0421], ["Rh", "2a", 0, 0, 0], ["Rh", "2b", 0, 0, 0.25], ["Rh", "2d", "1/3", "2/3", 0.75], ["Rh", "12k", 0.1671, 0.3342, 0.6269]], "relaxed_in": "r²SCAN", "starting_structure": "a calculated one from the Materials Project"}, "ground_state": {"method": "r²SCAN", "program": "dft", "energy_above_hull_meV_per_atom": 0, "band_gap_eV": 0.0, "magnetic_order": "ferromagnetic"}, "notes_on_the_results": {"notes": ["Neither spin has a gap at the Fermi level in HSE06."]}, "run_times": {"this_property": ["HSE06 single point with band energies, 2 runs (24 atoms, 50 k-points, bands at 6 k-points, spin-polarised): 2.9 min each on 32 vCPUs (AMD EPYC).", "PBEsol+U single point, 2 runs (24 atoms, 9 k-points, spin-polarised): 10 to 12 s each on 4 vCPUs (AMD EPYC).", "PBEsol+U search for the lowest filling of the orbitals (24 atoms, 9 k-points, spin-polarised, light settings): 92 s on 4 vCPUs (AMD EPYC).", "Together these used 3.2 vCPU-hours."]}}